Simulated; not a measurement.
{"formula": "MgGa2S4", "space_group": "I-42m", "property": "refractive index and optical absorption", "method": {"name": "r²SCAN by independent particles, moved to HSE06's gap, without excitons, local fields, phonons or spin–orbit coupling", "program": "dft", "known_error": "In our tests on 54 crystals with direct gaps over 1.2 eV, it missed the refractive index measured below the gap by 3% on average, while Abbe numbers were about a quarter too high, and absorption near the edge was often only half the measured."}, "notes": ["The onsets share the error of HSE06's gap. In our tests on 150 semiconductors to which it gave 1 to 4 eV, HSE06 missed the measured gap by 0.3 eV on average, and was up to about 1 eV too narrow in ionic ones.", "The remaining notes are on the crystal's structure and ground state.", "The gap in r²SCAN is typically 20 to 30% too narrow, by our tests."], "values": {"refractive_index_at_long_wavelengths": 2.22, "electronic_permittivity": 4.91, "refractive_index_at_589_nm": 2.3, "refractive_index_at_589_nm_by_polarisation": {"across c": 2.31, "along c": 2.29}, "birefringence_at_long_wavelengths": 0.012, "birefringence_at_589_nm": 0.017, "abbe_number": 19, "onset_of_direct_absorption_at_1_per_μm_eV": 3.31, "onset_above_band_gap_eV": 0.1, "onset_of_direct_absorption_at_10_per_μm_eV": 4.5, "direct_absorption_at_589_nm_per_μm": 0, "efficiency_of_an_ideal_solar_cell_0.5_μm_thick_by_direct_absorption_percent": 2.0}, "structure": {"cell": {"a": 5.195, "c": 11.398}, "sites": [["Mg", "2a", 0, 0, 0], ["Ga", "4d", 0, 0.5, 0.25], ["S", "8i", 0.2357, 0.2357, 0.3702]], "relaxed_in": "r²SCAN", "starting_structure": "a calculated one from the Alexandria database"}, "ground_state": {"method": "r²SCAN", "program": "dft", "energy_above_hull_meV_per_atom": 23, "magnetic_order": "none"}, "notes_on_the_results": {"notes": ["Every transition is moved up by 0.62 eV, which makes the least direct gap 3.24 eV, as in HSE06. The band gap in HSE06 is 3.22 eV, and without phonons nothing is absorbed between the two.", "The transition across r²SCAN's least direct gap, at Γ, is allowed: its Kane energy 2|p|²/m is 3.24 eV, as a mean over polarisations (4.9 across c and 0.00 along c). That is summed over the 2 transitions within about 0.03 eV of the lowest.", "Some polarisation reaches 1 per μm at 3.28 eV, and at 3.64 eV all of them do, a spread of 0.36 eV. By axis, it is first reached at 3.28 eV across c and 3.64 eV along c.", "Up to 10 eV, the mean ε₂, smoothed by 0.1 eV, has peaks of 8.9 at 7.4 eV and 9.2 at 8.6 eV.", "The remaining notes are on the crystal's structure and ground state.", "The crystal lies 23 meV per atom above another structure of this formula, one from the Materials Project in space group C2/c."]}, "run_times": {"this_property": ["HSE06 single point with band energies (7 atoms, 75 k-points, bands at 4 k-points): 10 s on 16 vCPUs (AMD EPYC).", "r²SCAN single point with independent-particle optics (7 atoms, 147 k-points, 60 bands, k·p interpolation between the k-points): 15 s on 4 vCPUs (AMD EPYC).", "r²SCAN single point with independent-particle optics (7 atoms, 147 k-points, 1 k-point for the optics, 14 empty bands): 6 s on 4 vCPUs (AMD EPYC).", "Together these used 4.1 vCPU-minutes."]}}